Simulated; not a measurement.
{"what": "the Si 2p and O 1s XPS lines at a defect", "defect": "interstitial H", "place": "0.6 Å into the Si₀.₇₅Ge₀.₂₅ from interface 2, strained Si₀.₇₅Ge₀.₂₅(110) under SiO₂", "stack": "SiO₂ on strained Si₀.₇₅Ge₀.₂₅(110)", "series": ["XPS lines: interstitial H in a stack of SiO₂ on strained Si₀.₇₅Ge₀.₂₅(110), by its depth at interface 2, strained Si₀.₇₅Ge₀.₂₅(110) under SiO₂"], "model": "The clean cell has 231 atoms and is 10.9 × 11.5 Å in the plane. It repeats 19 Å of Si₀.₇₅Ge₀.₂₅ and 12 Å of amorphous SiO₂, with no vacuum. In the plane the Si₀.₇₅Ge₀.₂₅ has r²SCAN's lattice constant of Si (a = 5.444 Å). The alloy has its share of Ge in each plane, at random, but its atoms that bond to the film's anions are all Si, and so are those that bear H. Its band edges are those of a 16-atom cell, which in r²SCAN lay within 0.06 eV (about 10% of the gap) of the mean of six random 64-atom ones. The film is one small, fully bonded network of about 2.3 g/cm³, which stands in for the glass. The channel's atoms with one, two and three bonds to O number 10, 1 and 0 at interface 1, and 10, 0 and 0 at interface 2. The cell has the bonds of a model of SiO₂ on Si(110). That is one of 48 networks that were annealed by switching bonds under a model of springs, with six H atoms on chosen sorts of site. The learned potential PET-MAD relaxed the lowest, and r²SCAN chose among eight for a low energy, a clean gap, a small field in the channel and a usual density. The cell was aged until 47 anneals and pushes with PET-MAD proposed nothing that r²SCAN put 0.01 eV lower. r²SCAN then relaxed its atoms and its period. A real interface has many local structures, and this is only one.", "method": "XPS binding energies by ΔSCF in VASP 6.6.1, with plane waves to 420 eV and PAW potentials, in the screened hybrid HSE06, the meta-GGA r²SCAN and the GGA PBEsol, each self-consistent. A binding energy is the total energy with one core electron taken from one atom, less the ground state's, with the atoms held. The valence electrons relax about the hole. The hole is spherical and has no spin, and the other core electrons are frozen, so there are no multiplets, spin–orbit splittings, satellites or widths. The structures were relaxed beforehand in our DFT code's HSE06. The runs have the one k-point (¼, ¼, ¼). The electron leaves the cell, and the hole's periodic images are removed by this study's own solution of Komsa and Pasquarello's model, with the layers' calculated optical permittivities. That leaves a lone hole at its nearest interface, with the thick layer on each side going on for ever, and with any layer of under 8.5 Å between them as it is. No layer has free carriers. The defect has the lowest form that a search found near its site, from starts that were built by rule or proposed by learned potentials. It's named as it was built, and its bonds show what it became. Only a few of the added and near atoms have a hole. Most near ones were picked for a bond to an added atom or for the largest change of their potential in our DFT code, so they aren't typical. Each charge has the spin that a search for lower electronic states found in our DFT code, and keeps it with the hole. Of the charges that stayed at the defect, those given are up to three that HSE06 has lowest as the Fermi level crosses the gap of Si₀.₇₅Ge₀.₂₅, with the one at its top, and the neutral one of a bare O vacancy. None under −4 was tried, and those over +4 only for some impurities and added protons. The defect's own images are removed by that model too, with static permittivities, and its cell is lined up with the clean stack at the far atoms. The PAW files are Ge_d_GW, H, O and Si_GW. VASP's warning from BRMIX comes once, as a charged cell's run starts from neutral atoms' densities, and is harmless there. Where mixing didn't settle, a run went on by direct minimisation, and any error from FEXCP is that first try's.", "known_errors": "Against measurements, this study's HSE06 values (r²SCAN's at metals) were off on average by 0.32 eV (28.4%) in 55 shifts of atoms at interfaces or defects (with the right sign in 50 of the 51 of 0.3 eV or more), 0.33 eV (12.1%) in 16 shifts between layers (with the right sign in 16 of the 16 of 0.3 eV or more) and 0.42 eV (42% of a typical shift of 1 eV) in 38 lines counted from another element's or from a metal's Fermi level. Our marks are 25% with nine right signs in ten for each of the first two groups, and 0.5 eV for the third. By those, the first misses. Without GeO₂'s values, whose miss led us to change Ge's PAW file, the first group was 0.29 eV (26.6%) off, and the first misses. 49 more measured values have no calculated one. A measured peak's assignment to a bonding is itself often inferred, and some were measured on another shell, as Ga's and Ge's 3d. Of the shifts in the first two groups, Si's 36 were 0.20 eV (10.8%) off; O's 12 were 0.50 eV (32.1%) off. As a test of the frozen core, HSE06's shifts between gas molecules were set against all-electron ΔSCF in PySCF: Si 2p was, on average over 5 shifts, 0.26 eV (12%) too large; O 1s was, on average over 15 shifts, 0.02 eV (1%) off. In r²SCAN, a cell of twice the area moved six shifts in three clean stacks by up to 0.04 eV (4% of a shift of 1 eV), and a 4 × 4 mesh of k-points by up to 0.01. A shift between two layers includes this model's interface dipole. Its error can only be judged from the band offsets, which have the functional's own error too. Over this study's defects the size checks average 0.02, 0.03 and 0.07 eV at charges 0, ±1 and ±2 (about 9, 3 and 6% of the initial-state changes), though far-reaching forms have none. At ±3 and ±4, where few have one, the correction for the defect's images averages 0.4 eV (25%). No higher charge has one, so those are the least sure. ", "notes": ["No value is given where the hole pulls an empty level under the filled ones, and draws electrons into it, which sudden photoemission need not do. That is so in r²SCAN and PBEsol for Si5 in charge +1."], "conventions": "A shift is positive where the binding energy is higher, and counts from a layer's mean line in the clean stack: Si 2p from that of the Si₀.₇₅Ge₀.₂₅ and O 1s from that of the amorphous SiO₂. A mean line is that of the layer's regular inner atoms, with their mean initial state and the mean screening of up to three of them. A shift's initial-state part is that of the core's Kohn–Sham level in the ground state, and its final-state part is the rest, which comes from how the hole is screened. Each binding energy is calculated as a difference from the same line in a gas, and put on an absolute scale by the measured Si 2p at 107.3 eV in SiH₄ (as given in Ozaki, arXiv:1607.05544, 2016) and O 1s at 539.9 eV in H₂O (as given in Huang, J. Chem. Theory Comput., 20, 7990, 2024). A shift uses no measured value. The valence edge of Si₀.₇₅Ge₀.₂₅ is its bulk's, at the layer's middle in the clean stack, in each functional's own bands, and a crystal's includes spin–orbit coupling. Its distance from this cell's last filled level is our DFT code's, with r²SCAN's for PBEsol. A measurement from the Fermi level is higher by that level's height over the edge. An IAO charge is an atom's charge in our DFT code's intrinsic atomic orbitals, in HSE06, without the hole. Atoms keep their numbers in the clean stack. A depth counts from the plane that divides two layers, which an interface's own atoms can lie on either side of. Both interfaces are strained Si₀.₇₅Ge₀.₂₅(110) under SiO₂. Added atoms follow the last. A change is an atom's binding energy with the defect, less its own in the clean stack. Places in Å count from the defect's centre, with z across the layers. A size check is what a cell of twice the area, relaxed again, would add to a line's initial-state part, going by the potential at that atom in our DFT code's HSE06. The values don't include it.", "mean_lines_of_the_clean_stack": [{"line": "Si 2p", "layer": "Si₀.₇₅Ge₀.₂₅", "inner_atoms": 54, "of_which_a_hole_counts_in_the_mean": 1, "shift_eV": "the zero", "Si 2p binding energy from the valence edge of Si₀.₇₅Ge₀.₂₅, eV": {"HSE06": 99.41, "r²SCAN": 99.53, "PBEsol": 99.83}, "standard_deviation_of_their_initial_state_shifts_in_PBEsol_eV": 0.06, "slope_of_the_layer's_initial_state_shifts_along_z_in_PBEsol_eV_per_nm": 0.01, "part of the line that is screening by the other layers, in the continuum model, eV": 0.02}, {"line": "Si 2p", "layer": "amorphous SiO₂", "inner_atoms": 17, "of_which_a_hole_counts_in_the_mean": 3, "shift_eV": {"HSE06": 3.91, "r²SCAN": 4.02, "PBEsol": 3.64}, "Si 2p binding energy from the valence edge of Si₀.₇₅Ge₀.₂₅, eV": {"HSE06": 103.31, "r²SCAN": 103.55, "PBEsol": 103.47}, "standard_deviation_of_their_initial_state_shifts_in_PBEsol_eV": 0.13, "slope_of_the_layer's_initial_state_shifts_along_z_in_PBEsol_eV_per_nm": 0.03, "part of the line that is screening by the other layers, in the continuum model, eV": -0.26}, {"line": "O 1s", "layer": "amorphous SiO₂", "inner_atoms": 34, "of_which_a_hole_counts_in_the_mean": 3, "shift_eV": "the zero", "O 1s binding energy from the valence edge of Si₀.₇₅Ge₀.₂₅, eV": {"HSE06": 532.33, "r²SCAN": 532.63, "PBEsol": 532.78}, "standard_deviation_of_their_initial_state_shifts_in_PBEsol_eV": 0.12, "slope_of_the_layer's_initial_state_shifts_along_z_in_PBEsol_eV_per_nm": 0.03, "part of the line that is screening by the other layers, in the continuum model, eV": -0.22}], "the_same_atoms_in_the_clean_stack": [{"atom": "Si5", "place": "0.7 Å into the Si₀.₇₅Ge₀.₂₅ from interface 2", "bonds_angstrom": {"O231": 1.668, "Si2": 2.343, "Si6": 2.351, "Si16": 2.395}, "iao_charge": 0.52, "Si 2p shift, eV": {"HSE06": 0.84, "r²SCAN": 0.84, "PBEsol": 0.73}, "parts_of_PBEsol's_shift_eV": {"initial_state": 0.35, "final_state": 0.38}}, {"atom": "O231", "place": "0.9 Å into the amorphous SiO₂ from interface 2", "bonds_angstrom": {"Si145": 1.63, "Si5": 1.668}, "bond_angles_degrees": [127], "iao_charge": -0.9, "O 1s shift, eV": {"HSE06": -1.03, "r²SCAN": -1.04, "PBEsol": -1.05}, "parts_of_PBEsol's_shift_eV": {"initial_state": 0.03, "final_state": -1.08}}], "with_the_defect": [{"charge": "+1", "net_spin_moment_mu_B": 0, "Fermi levels at which our DFT code's HSE06 has it lowest of the charges that stayed at the defect, in eV over the valence edge of Si₀.₇₅Ge₀.₂₅ where that layer comes nearest, in a gap of 0.9 eV": [0.0, 0.45], "place": "1.4 Å into the Si₀.₇₅Ge₀.₂₅ from interface 2", "new_bonds_angstrom": {"Si5–H232": 1.6, "Si16–H232": 1.65}, "broken_bonds_angstrom": {"Si5–Si16": 3.15}, "atoms_with_a_hole": [{"atom": "Si5", "which": "bonded to the added H", "place": "0.4 Å into the Si₀.₇₅Ge₀.₂₅ from interface 2", "bonds_angstrom": {"H232": 1.598, "O231": 1.628, "Si2": 2.327, "Si6": 2.34}, "iao_charge": 0.75, "Si 2p shift, eV": {"HSE06": 1.79}, "change_eV": {"HSE06": 0.96}, "size_check_eV": 0.02}, {"atom": "O231", "which": "2.5 Å from the defect's centre", "place": "1.1 Å into the amorphous SiO₂ from interface 2", "bonds_angstrom": {"Si5": 1.628, "Si145": 1.64}, "bond_angles_degrees": [125], "iao_charge": -0.89, "O 1s shift, eV": {"HSE06": -0.3, "r²SCAN": -0.38, "PBEsol": -0.47}, "parts_of_PBEsol's_shift_eV": {"initial_state": 0.65, "final_state": -1.12}, "change_eV": {"HSE06": 0.73, "r²SCAN": 0.67, "PBEsol": 0.58}, "parts_of_PBEsol's_change_eV": {"initial_state": 0.62, "final_state": -0.04}, "size_check_eV": 0.01}], "near_atoms_angstrom": {"H232": [0.0, 0.0, 0.0], "Si5": [-1.31, 0.05, -0.92], "Si16": [0.75, 0.1, 1.47], "O231": [-0.71, -0.04, -2.44], "Si13": [1.97, -1.87, 1.2], "Si23": [1.99, 2.08, 1.13], "Si6": [-2.43, -1.97, -0.54], "Si2": [-2.36, 2.08, -0.5], "Si32": [-0.87, 0.08, 3.21], "O216": [2.65, -1.64, -2.21], "O221": [2.54, 1.89, -2.24], "Si11": [-0.92, -3.74, -0.55], "Si4": [3.4, -1.79, -0.74], "Si22": [0.54, -3.74, 1.28], "Si1": [3.42, 1.98, -0.83], "O188": [-0.03, -3.62, -1.92], "Si21": [0.49, 3.92, 1.12]}, "PBEsol's initial-state changes of the near atoms' lines, with no hole, eV": {"Si5 2p": 0.88, "Si16 2p": 1.03, "O231 1s": 0.62, "Si13 2p": 0.38, "Si23 2p": 0.38, "Si6 2p": 0.49, "Si2 2p": 0.45, "Si32 2p": 0.38, "O216 1s": 0.3, "O221 1s": 0.29, "Si11 2p": 0.34, "Si4 2p": 0.32, "Si22 2p": 0.33, "Si1 2p": 0.32, "O188 1s": 0.27, "Si21 2p": 0.34}}, {"charge": "−1", "net_spin_moment_mu_B": 0, "Fermi levels at which our DFT code's HSE06 has it lowest of the charges that stayed at the defect, in eV over the valence edge of Si₀.₇₅Ge₀.₂₅ where that layer comes nearest, in a gap of 0.9 eV": [0.45, 0.9], "place": "0.1 Å into the Si₀.₇₅Ge₀.₂₅ from interface 2", "new_bonds_angstrom": {"Si5–H232": 1.52}, "atoms_with_a_hole": [{"atom": "Si5", "which": "bonded to the added H", "place": "0.4 Å into the Si₀.₇₅Ge₀.₂₅ from interface 2", "bonds_angstrom": {"H232": 1.515, "O231": 1.721, "Si2": 2.356, "Si6": 2.409, "Si16": 2.453}, "iao_charge": 0.48, "Si 2p shift, eV": {"HSE06": -0.08, "r²SCAN": -0.04, "PBEsol": -0.08}, "parts_of_PBEsol's_shift_eV": {"initial_state": -0.47, "final_state": 0.39}, "change_eV": {"HSE06": -0.91, "r²SCAN": -0.88, "PBEsol": -0.8}, "parts_of_PBEsol's_change_eV": {"initial_state": -0.82, "final_state": 0.02}, "size_check_eV": -0.03}, {"atom": "O231", "which": "2.3 Å from the defect's centre", "place": "1.2 Å into the amorphous SiO₂ from interface 2", "bonds_angstrom": {"Si145": 1.591, "Si5": 1.721}, "bond_angles_degrees": [133], "iao_charge": -0.95, "O 1s shift, eV": {"HSE06": -2.34, "r²SCAN": -2.3, "PBEsol": -2.16}, "parts_of_PBEsol's_shift_eV": {"initial_state": -1.07, "final_state": -1.09}, "change_eV": {"HSE06": -1.31, "r²SCAN": -1.26, "PBEsol": -1.11}, "parts_of_PBEsol's_change_eV": {"initial_state": -1.1, "final_state": -0.01}, "size_check_eV": 0.0}], "near_atoms_angstrom": {"H232": [0.0, 0.0, 0.0], "Si5": [-1.37, -0.56, 0.31], "O231": [-1.54, -1.0, -1.35], "O221": [1.95, 1.27, -1.03], "Si16": [-0.23, -0.59, 2.48], "Si23": [1.24, 1.29, 2.37], "Si1": [2.73, 1.31, 0.45], "Si2": [-2.8, 1.27, 0.72], "O216": [2.02, -2.34, -0.97], "O213": [0.85, -0.04, -3.15], "Si148": [2.09, 0.82, -2.57], "Si145": [-2.25, -0.31, -2.59], "O185": [-2.17, 1.29, -2.51], "Si13": [1.23, -2.44, 2.43], "O198": [-1.21, 3.31, -1.1], "Si4": [2.73, -2.45, 0.53], "Si10": [-1.66, 3.28, 0.52]}, "PBEsol's initial-state changes of the near atoms' lines, with no hole, eV": {"Si5 2p": -0.82, "O231 1s": -1.1, "O221 1s": -0.29, "Si16 2p": -0.84, "Si23 2p": -0.37, "Si1 2p": -0.23, "Si2 2p": -0.4, "O216 1s": -0.25, "O213 1s": -0.22, "Si148 2p": -0.21, "Si145 2p": -0.62, "O185 1s": -0.33, "Si13 2p": -0.34, "O198 1s": -0.3, "Si4 2p": -0.2, "Si10 2p": -0.32}}], "agreement_of_the_functionals_on_the_changes": {"margin": 0.1, "all methods": {"on_each_atom's_sign": {"agree": 3, "disagree": 0}, "on_each_pair's_order": {"agree": 3, "disagree": 0}}, "r²SCAN against HSE06": {"on_each_atom's_sign": {"agree": 3, "disagree": 0}, "on_each_pair's_order": {"agree": 3, "disagree": 0}, "mean_difference": 0.00667, "mean_absolute_difference_as_percent_of_the_mean_size": 4.7, "mean_absolute_difference_in_changes_between_atoms_as_percent_of_their_mean_size": 5.4}, "PBEsol against HSE06": {"on_each_atom's_sign": {"agree": 3, "disagree": 0}, "on_each_pair's_order": {"agree": 3, "disagree": 0}, "mean_difference": 0.0533, "mean_absolute_difference_as_percent_of_the_mean_size": 15.6, "mean_absolute_difference_in_changes_between_atoms_as_percent_of_their_mean_size": 17.2}}, "median minutes for one hole on 32 CPUs, with each functional starting from the last one's orbitals": {"PBEsol": 3.9, "r²SCAN": 4.7, "HSE06": 22.6}, "run_times": ["single points of the ground state in VASP, in PBEsol, then r²SCAN, then HSE06, 3 runs (231 to 232 atoms): 2,427 to 3,613 s each on 32 vCPUs (AMD EPYC, Intel Xeon).", "single points with a core hole in VASP, in PBEsol, then r²SCAN, then HSE06, 13 runs (231 to 232 atoms): 1,481 to 2,469 s each on 32 vCPUs (AMD EPYC, Intel Xeon)."]}